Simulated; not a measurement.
{"material": "AlN with La on 25% of the cation sites, with the dopants filling whole columns along c, stress-free", "wanted": "its permittivity, stiffness and piezoelectric constants", "series": ["AlN with 12 La on cation sites, in a cell of 48 formula units, stress-free: the dopants' arrangement changes", "AlN with 12 X on cation sites, in a cell of 48 formula units, with the dopants filling whole columns along c, stress-free: the element X changes", "AlN with n La on cation sites, in a cell of 48 formula units, with the dopants filling whole columns along c, stress-free: the number n changes"], "method": "Plane-wave PAW DFT in our DFT code, at 0 K, in a neutral periodic cell of 48 formula units, Al36La12N48, with a smooth cutoff centred at 570 eV (510 in HSE06). Structures were searched with the learned potential PET-MAD, and relaxed on the forces of r²SCAN+rVV10. The cell's a and c are relaxed, and it keeps its hexagonal shape. Values in r²SCAN, PBEsol, LDA and HSE06 are each relaxed again in that functional, on its own lattice. Gaps are between the last filled and the first empty level on four k-points that include Γ, after a search for lower electronic states. Optical permittivities and Born charges are by perturbation theory, on k-points that our DFT code refines. The ions' harmonic response, the stiffness and the Berry phases are by finite differences on the k-point (¼, ¼, ¼), and in HSE06 on those four points.", "definitions": "Permittivities are relative and at fixed strain, stiffnesses are at fixed field, and piezoelectric constants are the proper ones. All are those of one domain, with no part from moving walls, hopping defects or a change of phase. Axis 3 is c, from a cation to the anion that it bonds along c, and the tensors are averaged about it. d33f = e33/C33 and e31f = e31 − e33·C13/C33 are a clamped film's, kt² = e33²/(e33² + ε₀·ε33·C33), and the sound speed is the longitudinal one at open circuit. The effective polar frequency is that at which one vibration with all the Born charges' strength would give the ions' part of the permittivity. The shifts are means along axis 3, for a field or a strain along it, and linearity is tested only there. Coordinations are Hoppe's effective ones.", "known_errors": ["Mean errors of r²SCAN+rVV10 against measurements at room temperature, with marks that were set beforehand: undoped wurtzites' stiffness, 5% on 15 values (mark 10%); undoped wurtzites' piezoelectric constants, 17% on 6 values (mark 20%); undoped wurtzites' static permittivity, 8% on 5 values (mark 15%); AlScN's stiffness, 5% on 14 values (mark 10%) and 8% on 6 changes with doping (mark 50%); AlScN's piezoelectric constants e, 10% on 11 values (mark 20%) and 22% on 2 changes with doping (mark 50%); AlScN's piezoelectric constants d, 13% on 7 values (mark 30%); d33 in wurtzite alloys other than AlScN, 57% on 4 values (mark 30%), which misses; their gain in d33, 37% on 6 changes with doping (mark 50%); AlN alloys' coupling, 36% on 7 values (mark 30%) and 65% on 2 changes with doping (mark 50%), which misses; AlN alloys' sound speed, 6% on 5 values (mark 7%) and 20% on 3 changes with doping (mark 50%); AlN alloys' static permittivity, 19% on 8 values (mark 20%); wurtzites' optical permittivity, 12% on 11 values (mark 10%) and 37% on 5 changes with doping (mark 50%), which misses.", "For AlN and its alloys alone, the sizes were off by these amounts: static permittivity −35 to +15% (9 values); constants e −13 to +24% (14 values); constants d −22 to +28% (9 values); coupling −4 to +94% (7 values); stiffness −16 to +14% (19 values); optical permittivity −6 to −3% (3 values).", "Most alloys' measured values are films' or resonators', and laboratories differ by up to about half, so that error may not all be the method's. Strained films, GaN's piezoelectric constants and hosts other than AlN, GaN and ZnO weren't checked against measurements.", "Against denser k-meshes, in three alloys, the semilocal permittivities, stiffnesses and e33 moved by 0.2% at most, and the shears' e by under 2%.", "In 8 polar cells VASP, along our DFT code's patterns of shifts, differed on average by 12.6% in the ions' part of ε33, 1.2% in e33 and 0.3% in C33.", "In 12 nitride alloys, the standard deviation between two or three quasi-random arrangements was 0 to 8% in e33, 1 to 12% in d33f and 0 to 5% in ε33."], "phases": {"wurtzite": {"static_permittivity_33": {"r²SCAN+rVV10": 14.06, "r²SCAN": 14.16, "PBEsol": 15.09, "LDA": 14.83, "HSE06": 13.7}, "static_permittivity_11": {"r²SCAN+rVV10": 13.67, "r²SCAN": 13.69, "PBEsol": 14.45, "LDA": 14.28, "HSE06": 13.19}, "optical_permittivity_33": {"r²SCAN+rVV10": 5.43, "r²SCAN": 5.4, "PBEsol": 5.97, "LDA": 5.91, "HSE06": 5.14}, "optical_permittivity_11": {"r²SCAN+rVV10": 5.64, "r²SCAN": 5.6, "PBEsol": 6.23, "LDA": 6.17, "HSE06": 5.32}, "e33_C_per_m2": {"r²SCAN+rVV10": 0.79, "r²SCAN": 0.75, "PBEsol": 0.93, "LDA": 0.96, "HSE06": 0.83}, "e31_C_per_m2": {"r²SCAN+rVV10": -0.39, "r²SCAN": -0.37, "PBEsol": -0.44, "LDA": -0.45, "HSE06": -0.41}, "e15_C_per_m2": {"r²SCAN+rVV10": -0.52, "r²SCAN": -0.49, "PBEsol": -0.55, "LDA": -0.57, "HSE06": -0.51}, "d33_pm_per_V": {"r²SCAN+rVV10": 3.3, "r²SCAN": 3.2, "PBEsol": 4.3, "LDA": 4.2, "HSE06": 3.6}, "d31_pm_per_V": {"r²SCAN+rVV10": -1.8, "r²SCAN": -1.7, "PBEsol": -2.2, "LDA": -2.1, "HSE06": -1.9}, "d15_pm_per_V": {"r²SCAN+rVV10": -7.1, "r²SCAN": -6.8, "PBEsol": -8.3, "LDA": -8.3, "HSE06": -6.9}, "d33f_pm_per_V": {"r²SCAN+rVV10": 2.48, "r²SCAN": 2.37, "PBEsol": 3.14, "LDA": 3.08, "HSE06": 2.6}, "e31f_C_per_m2": {"r²SCAN+rVV10": -0.58, "r²SCAN": -0.56, "PBEsol": -0.69, "LDA": -0.7, "HSE06": -0.62}, "thickness_coupling_kt2_percent": {"r²SCAN+rVV10": 1.5, "r²SCAN": 1.4, "PBEsol": 2.1, "LDA": 2.2, "HSE06": 1.7}, "C33_GPa": {"r²SCAN+rVV10": 319, "r²SCAN": 316, "PBEsol": 297, "LDA": 313, "HSE06": 317}, "C11_GPa": {"r²SCAN+rVV10": 248, "r²SCAN": 246, "PBEsol": 233, "LDA": 244, "HSE06": 248}, "C12_GPa": {"r²SCAN+rVV10": 126, "r²SCAN": 122, "PBEsol": 120, "LDA": 128, "HSE06": 121}, "C13_GPa": {"r²SCAN+rVV10": 79, "r²SCAN": 79, "PBEsol": 79, "LDA": 82, "HSE06": 80}, "C44_GPa": {"r²SCAN+rVV10": 73, "r²SCAN": 73, "PBEsol": 67, "LDA": 69, "HSE06": 74}, "sound_speed_along_c_km_per_s": {"r²SCAN+rVV10": 8.41, "r²SCAN": 8.38, "PBEsol": 8.13, "LDA": 8.25, "HSE06": 8.4}, "gap_eV": {"r²SCAN+rVV10": 2.39, "r²SCAN": 2.43, "PBEsol": 1.91, "LDA": 1.98, "HSE06": 3.19}, "lattice_constants_A": {"r²SCAN+rVV10": [3.307, 5.273], "r²SCAN": [3.315, 5.283], "PBEsol": [3.309, 5.264], "LDA": [3.281, 5.224], "HSE06": [3.311, 5.267]}, "what_explains_them_in_r²SCAN+rVV10": {"c_over_a": 1.594, "mean_u": 0.3845, "least_and_most_buckling_of_a_column_A": [0.1, 0.91], "volume_per_cation_site_A3": 24.97, "density_g_per_cm3": 4.586, "by_element": {"Al": {"coordination": 3.9, "bond_A": 1.919, "bader_charge_e": 2.47, "born_charge_11_33_e": [2.66, 2.57], "shift_against_N_pm_per_MV_per_cm": 0.3, "shift_against_N_pm_per_percent_of_strain": 0.58}, "La": {"coordination": 4.3, "bond_A": 2.401, "bader_charge_e": 1.82, "born_charge_11_33_e": [3.91, 3.91], "shift_against_N_pm_per_MV_per_cm": 0.59, "shift_against_N_pm_per_percent_of_strain": 1.28}, "N": {"coordination": 3.2, "bond_A": 1.933, "bader_charge_e": -2.31, "born_charge_11_33_e": [-2.97, -2.91]}}, "largest_shear_stress_that_the_held_shape_leaves_GPa": 2.0, "effective_polar_frequency_11_33_per_cm": [461, 434], "ions'_part_of_the_permittivity_33": {"linear": 8.63, "between fields of ±1 MV/cm": 8.6}, "with_the_ions_clamped": {"e33_C_per_m2": -0.61, "C33_GPa": 396}, "ions'_part_of_e33_C_per_m2": {"linear": 1.4, "between strains of ±0.5%": 1.39}}}}, "changes": {"from": "AlN with La on 25% of the cation sites, stress-free", "the wurtzite phase's static permittivity along c": {"r²SCAN+rVV10": -1.2, "r²SCAN": -1.22, "PBEsol": -1.21, "LDA": -1.17, "HSE06": -1.18, "methods_agree_on_the_sign": "yes"}, "the wurtzite phase's e33, in C/m²": {"r²SCAN+rVV10": -0.32, "r²SCAN": -0.31, "PBEsol": -0.32, "LDA": -0.33, "HSE06": -0.29, "methods_agree_on_the_sign": "yes"}, "the wurtzite phase's d33 with its plane clamped, in pm/V": {"r²SCAN+rVV10": -1.53, "r²SCAN": -1.52, "PBEsol": -1.72, "LDA": -1.71, "HSE06": -1.49, "methods_agree_on_the_sign": "yes"}, "the wurtzite phase's thickness coupling kt², in %": {"r²SCAN+rVV10": -1.7, "r²SCAN": -1.6, "PBEsol": -1.9, "LDA": -2.0, "HSE06": -1.6, "methods_agree_on_the_sign": "yes"}, "the wurtzite phase's C33, in GPa": {"r²SCAN+rVV10": 43, "r²SCAN": 43, "PBEsol": 41, "LDA": 43, "HSE06": 44, "methods_agree_on_the_sign": "yes"}}, "r²SCAN+rVV10_structure_of_the_wurtzite_phase": {"cell_A": [[9.922, 0.0, 0.0], [0.0, 11.457, 0.0], [0.0, 0.0, 10.546]], "fractional_positions": {"Al": "0.9838 0.9995 0.9933; 0.1446 0.2518 0.9892; 0.9926 0.1585 0.2418; 0.1718 0.4070 0.2501; 0.9838 0.9995 0.4933; 0.1446 0.2518 0.4892; 0.9926 0.1585 0.7418; 0.1718 0.4070 0.7501; 0.0003 0.5081 0.0010; 0.1434 0.7604 0.9973; 0.0064 0.6823 0.2394; 0.1447 0.9265 0.2527; 0.0003 0.5081 0.5010; 0.1434 0.7604 0.4973; 0.0064 0.6823 0.7394; 0.1447 0.9265 0.7527; 0.5057 0.2345 0.0077; 0.3201 0.1687 0.2534; 0.5057 0.2345 0.5077; 0.3201 0.1687 0.7534; 0.5012 0.7640 0.0016; 0.4981 0.9389 0.2485; 0.5012 0.7640 0.5016; 0.4981 0.9389 0.7485; 0.6749 0.9927 0.9914; 0.8250 0.2408 0.0033; 0.6704 0.1376 0.2416; 0.6749 0.9927 0.4914; 0.8250 0.2408 0.5033; 0.6704 0.1376 0.7416; 0.6823 0.5027 0.0303; 0.8390 0.7555 0.0004; 0.8442 0.9231 0.2410; 0.6823 0.5027 0.5303; 0.8390 0.7555 0.5004; 0.8442 0.9231 0.7410", "La": "0.3278 0.9948 0.0000; 0.5400 0.3766 0.2649; 0.3278 0.9948 0.5000; 0.5400 0.3766 0.7649; 0.3254 0.4838 0.0015; 0.3178 0.6776 0.2403; 0.3254 0.4838 0.5015; 0.3178 0.6776 0.7403; 0.8769 0.4104 0.2559; 0.8769 0.4104 0.7559; 0.6637 0.7043 0.2537; 0.6637 0.7043 0.7537", "N": "0.9963 0.0072 0.1785; 0.1506 0.2492 0.1779; 0.9892 0.1618 0.4297; 0.1168 0.4030 0.4186; 0.9963 0.0072 0.6785; 0.1506 0.2492 0.6779; 0.9892 0.1618 0.9297; 0.1168 0.4030 0.9186; 0.0610 0.5304 0.1690; 0.1384 0.7817 0.1740; 0.9915 0.6654 0.4256; 0.1242 0.9102 0.4282; 0.0610 0.5304 0.6690; 0.1384 0.7817 0.6740; 0.9915 0.6654 0.9256; 0.1242 0.9102 0.9282; 0.3133 0.0053 0.2408; 0.4948 0.1852 0.1752; 0.3273 0.2105 0.4291; 0.5390 0.3968 0.5028; 0.3133 0.0053 0.7408; 0.4948 0.1852 0.6752; 0.3273 0.2105 0.9291; 0.5390 0.3968 0.0028; 0.3412 0.4663 0.2389; 0.4770 0.8026 0.1652; 0.3239 0.6980 0.4683; 0.5310 0.9091 0.4192; 0.3412 0.4663 0.7389; 0.4770 0.8026 0.6652; 0.3239 0.6980 0.9683; 0.5310 0.9091 0.9192; 0.6762 0.9858 0.1783; 0.8231 0.2173 0.1803; 0.6655 0.1578 0.4283; 0.8394 0.4144 0.4897; 0.6762 0.9858 0.6783; 0.8231 0.2173 0.6803; 0.6655 0.1578 0.9283; 0.8394 0.4144 0.9897; 0.6933 0.5145 0.2063; 0.8644 0.7708 0.1747; 0.6652 0.6693 0.4874; 0.8309 0.9147 0.4279; 0.6933 0.5145 0.7063; 0.8644 0.7708 0.6747; 0.6652 0.6693 0.9874; 0.8309 0.9147 0.9279"}}, "run_times": ["one phase's search with PET-MAD, and its r²SCAN+rVV10 relaxations in our DFT code, 2 runs (96 atoms): 165 to 216 s each on 8 vCPUs (Intel Xeon).", "r²SCAN+rVV10 relaxations and responses to fields and strains, for 1 phase, in our DFT code (96 atoms): 1,131 s on 16 vCPUs (Intel Xeon).", "the phases relaxed again in r²SCAN, in our DFT code, with steps from PET-MAD (96 atoms): 112 s on 8 vCPUs (Intel Xeon).", "r²SCAN relaxations and responses to fields and strains, for 1 phase, in our DFT code (96 atoms): 927 s on 16 vCPUs (AMD EPYC).", "the phases relaxed again in PBEsol, in our DFT code, with steps from PET-MAD (96 atoms): 118 s on 8 vCPUs (Intel Xeon).", "PBEsol relaxations and responses to fields and strains, for 1 phase, in our DFT code (96 atoms): 440 s on 16 vCPUs (AMD EPYC).", "the phases relaxed again in LDA, in our DFT code, with steps from PET-MAD (96 atoms): 108 s on 8 vCPUs (Intel Xeon).", "LDA relaxations and responses to fields and strains, for 1 phase, in our DFT code (96 atoms): 430 s on 16 vCPUs (AMD EPYC).", "HSE06 relaxations and responses to fields and strains, for 1 phase, in our DFT code (96 atoms): 6,903 s on 16 vCPUs (Intel Xeon)."]}